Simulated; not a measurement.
{"formula": "Ti3AlC2", "space_group": "P6_3/mmc", "property": "relaxed structure and ground state", "method": {"name": "PBE+D3", "program": "dft", "in_general": "The crystal is relaxed with density functional theory in a plane-wave PAW code, using PBE+D3, with spin. That is PBE, a GGA functional, with the D3(BJ) correction for dispersion forces. DFT starts from a learned potential's guess (PET-MAD or PET-OMat) where that lies near the starting structure, and from the starting structure too where the guess goes far. A few collinear magnetic orders are tried wherever a moment survives, and the relaxation keeps the starting symmetry unless such an order lowers it. All this is at 0 K, for perfectly ordered crystals, without zero-point energy, spin–orbit coupling or a Hubbard U."}, "structure": {"cell": {"a": 3.045, "c": 18.423}, "sites": [["Ti", "2a", 0, 0, 0], ["Ti", "4f", "1/3", "2/3", 0.1279], ["Al", "2b", 0, 0, 0.25], ["C", "4f", "1/3", "2/3", 0.5696]], "relaxed_in": "PBE+D3", "starting_structure": "a calculated one from the Materials Project", "before_relaxation": {"space_group": "P6_3/mmc", "cell": {"a": 3.072, "c": 18.624}, "sites": [["Ti", "2a", 0, 0, 0], ["Ti", "4f", "1/3", "2/3", 0.1274], ["Al", "2b", 0, 0, 0.25], ["C", "4f", "1/3", "2/3", 0.5695]]}}, "values": {"volume_Å3_per_atom": 12.33, "density_g_per_cm3": 4.37, "formation_energy_eV_per_atom": -0.803, "band_gap_eV": 0.0, "magnetic_order": "none"}, "notes_on_the_results": {"notes": ["Relaxed Ti₃AlC₂: space group P6_3/mmc, 12 atoms in the primitive cell, 12.33 Å³ per atom, 4.37 g/cm³", "Neighbours: Ti1 has 6 C at 2.18 Å and 12 Ti (6 at 2.94 and 6 at 3.04 Å) [TiC₆ octahedron]. Ti2 has 3 C at 2.06 Å, 3 Al at 2.85 Å and 9 Ti (3 at 2.94 and 6 at 3.04 Å). Al has 6 Ti at 2.85 Å and 6 Al at 3.04 Å [anticuboctahedron]. C has 6 Ti (3 at 2.06 and 3 at 2.18 Å) [CTi₆ octahedron, angles 88 to 95°].", "Formation energy: −0.803 eV per atom, from ω-Ti (space group P6/mmm; PBE+D3 puts this form 15 meV per atom lower than hcp Ti), fcc Al (space group Fm-3m) and graphite (space group P6_3/mmc).", "Magnetism: no moments. No lower state came from starting with parallel spins.", "Band gap (PBE+D3): none, so it is a metal. Its electrons could fill whole bands, but these overlap the next by at least 1.67 eV. The density of states at the Fermi level, averaged over about 0.1 eV, is 0.29 per eV per atom."]}, "run_times": {"this_calculation": ["PBE+D3 single point, 5 runs (12 atoms): from 9 s (288 k-points, light settings) to 16 s (288 k-points, spin-polarised, light settings) on 4 vCPUs (Intel Xeon), summing to 68 s.", "PBE+D3 relaxation (12 atoms, 288 k-points, 6 steps): 23 s on 4 vCPUs (Intel Xeon).", "PBE+D3 single point with band energies (12 atoms, 507 k-points, bands at 162 k-points): 49 s on 4 vCPUs (Intel Xeon).", "s-dftd3, D3 dispersion energies at several volumes (12 atoms): 1 s on 4 vCPUs (Intel Xeon).", "Together these used 9.4 vCPU-minutes."]}}